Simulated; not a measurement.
{"formula": "SrCu2(BO3)2", "space_group": "I4/mcm", "property": "surface energy and band edges", "of": {"face": "(0 0 1)", "termination": "half a plane of Sr, with Cu2B2O6 at 1.66 Å beneath it as cut"}, "method": {"name": "r²SCAN on a slab, with HSE06 for the band edges that are marked so", "program": "dft", "known_error": "Magnets with a gap are untested, and on ten faces of other crystals ionisation energies were on average 0.8 eV too low in r²SCAN and 0.4 eV off in HSE06, and up to 1.7 and 1.1 too low."}, "notes": ["The slab was started in the crystal's magnetic order, and no other was tried at the face.", "The band edges are the crystal's own, and leave out the face's states in the gap.", "The moments are sizes, for each element's outermost atoms, however deep those lie. Each is within a sphere whose radius is about 0.4 of its atom's shortest bond, so a change in that bond at the face changes the value by that alone.", "The cut leaves half of one plane on each side, and a face that ends in a whole plane can have very different values.", "The cut breaks 9.8 Sr–O (2.63 Å) bonds per nm², for the two new faces together.", "The slab's atoms weren't shaken in DFT, so any distortion that orders the orbitals at the face may have been missed. In our tests with a U on six faces whose ions have a choice of orbitals, shaking lowered two surface energies, by 12 and 23%.", "The slab is bare and stoichiometric. A learned potential (PET-OMat) chose its cut and starting positions, from which r²SCAN relaxed it, with its middle held. A reconstruction may have been missed.", "The remaining notes are on the crystal's structure and ground state.", "A non-collinear magnetic order, of which none was calculated, may be lower.", "r²SCAN can choose the wrong magnetic order, or give one to a crystal that really has none."], "caution": "Some of these results are doubtful; see the notes after them.", "structure": {"cell": {"a": 9.018, "c": 6.652}, "sites": [["Sr", "4a", 0, 0, 0.25], ["Cu", "8h", 0.1146, 0.6146, 0], ["B", "8h", 0.2959, 0.7959, 0], ["O", "8h", 0.4026, 0.9026, 0], ["O", "16k", 0.1461, 0.8276, 0]], "relaxed_in": "r²SCAN", "starting_structure": "a measured one from the Crystallography Open Database", "slab": {"atoms": 132, "thickness_A": 20.0, "surface_cell": {"a": 9.02, "b": 9.02, "gamma": 90.0}}}, "values": {"surface_energy_J_per_m2": 0.56, "ionisation_energy_eV": 3.16, "electron_affinity_eV": 1.68, "ionisation_energy_hse06_eV": 4.27, "electron_affinity_hse06_eV": 0.42, "gap_at_face_eV": 1.3, "empty_surface_states_below_conduction_bottom_eV": 0.18, "tensile_surface_stress_averaged_over_directions_N_per_m": -0.6, "outer_atoms_move_out_from_slab_middle_A": {"Sr": -0.22}, "moment_within_spheres_of_topmost_atoms_μB": {"Cu": 0.65}, "their_moment_within_spheres_in_the_crystal_μB": {"Cu": 0.65}}, "ground_state": {"method": "r²SCAN", "program": "dft", "energy_above_hull_meV_per_atom": 35, "magnetic_order": "antiferromagnetic"}, "notes_on_the_results": {"notes": ["Those differ slightly, which adds to the error of any difference between the runs, and can by itself fail a check.", "The surface stress isn't converged with thickness: a thinner slab gives -1.0 N/m.", "The remaining notes are on the crystal's structure and ground state.", "Without a U, the gap in r²SCAN of a compound with moments on an open d shell can be several times too narrow."]}, "run_times": {"this_property": ["The learned potential PET-OMat, first guess at the structure, which DFT may not use (22 atoms): 12 s on 4 vCPUs (AMD EPYC).", "The learned potential PET-OMat, screening and relaxations of candidate slabs, 4 runs: from 2.4 min (at most 96 atoms, 1 face) to 8.0 min (at most 200 atoms, 5 faces) on 16 vCPUs (AMD EPYC), summing to 21 min.", "r²SCAN relaxation in a fixed cell, 6 runs (spin-polarised, cell with vacuum): from 75 s (88 atoms, 4 k-points, 6 steps) to 8.8 min (132 atoms, 8 k-points, 8 steps) on 16 vCPUs (Intel Xeon), summing to 26 min.", "r²SCAN single point, 13 runs (spin-polarised): from 24 s (22 atoms, 72 k-points) to 11 min (132 atoms, 12 k-points, cell with vacuum) on 16 vCPUs, summing to 37 min.", "r²SCAN single point with band energies, 3 runs (spin-polarised, cell with vacuum): from 3.1 min (66 atoms, 16 k-points, bands at 20 k-points) to 19 min (132 atoms, 12 k-points, bands at 17 k-points) on 16 vCPUs (Intel Xeon), summing to 31 min.", "r²SCAN single point with band energies (22 atoms, 45 k-points, bands at 1 k-point, spin-polarised): 30 s on 4 vCPUs (Intel Xeon).", "HSE06 single point with band energies (22 atoms, 45 k-points, bands at 2 k-points, spin-polarised): 1.8 min on 16 vCPUs (AMD EPYC).", "HSE06 single point, 3 runs (spin-polarised, cell with vacuum): from 6.3 min (44 atoms, 9 k-points) to 31 min (88 atoms, 6 k-points) on 16 vCPUs (Intel Xeon), summing to 47 min.", "r²SCAN relaxation in a fixed cell, with its SCF unconverged (88 atoms, 6 k-points, spin-polarised, cell with vacuum): 46 min on 16 vCPUs (Intel Xeon).", "r²SCAN relaxation in a fixed cell (88 atoms, 6 k-points, spin-polarised, cell with vacuum, 9 steps): 2.0 h on 32 vCPUs (Intel Xeon).", "Together these used 121 vCPU-hours.", "These runs were for 4 cuts of its faces together."]}}